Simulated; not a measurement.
{"formula": "CdSe", "space_group": "P6_3mc", "property": "spontaneous polarisation and its reversal", "method": {"name": "r²SCAN+rVV10, with a search for a non-polar structure from which the Berry phase could be followed, at 0 K", "program": "The DFT code, with our own scripts for that search", "known_error": "The error of these figures isn't known, since our tests against measurement counted no such run."}, "notes": ["References were sought only in the crystal's primitive cell. An antipolar order that needs a larger cell wasn't tried, and could lie far lower, even below the crystal.", "The search can miss a real ferroelectric, as in our tests it did NaNO₂, which reverses by turning its groups.", "The remaining notes are on the crystal's structure and ground state.", "A crystal with this formula and space group has been made, but this one began from another, predicted structure, and needn't have the same arrangement of atoms."], "caution": "Some of these results are doubtful; see the notes after them.", "structure": {"cell": {"a": 4.316, "c": 14.081}, "sites": [["Cd", "2a", 0, 0, 0], ["Cd", "2b", "1/3", "2/3", 0.2501], ["Se", "2a", 0, 0, 0.1877], ["Se", "2b", "1/3", "2/3", 0.4379]], "relaxed_in": "r²SCAN+rVV10", "starting_structure": "a calculated one from the Open Quantum Materials Database"}, "values": {"spontaneous_polarisation_μC_per_cm2": null, "switching_barrier_upper_bound_meV_per_atom": null, "polar_well_depth_upper_bound_meV_per_atom": null, "ideal_switching_field_upper_bound_MV_per_cm": null}, "ground_state": {"method": "r²SCAN+rVV10", "program": "dft", "energy_above_hull_meV_per_atom": 0, "magnetic_order": "none"}, "notes_on_the_results": {"notes": ["This run failed a check, so its figures are only in these notes, as calculated, and aren't given as values. The non-polar structure that was found is so distant that, without a firm path to it, it says little of the polar well.", "No polarisation or barrier is given. The reference is a non-polar structure halfway to the reversed crystal, but it has no gap, or one under 0.15 eV, in r²SCAN+rVV10 (whose gaps are usually too narrow). Each atom is taken straight to a nearby place of its kind in the reversed copy, so routes on which a group turns far, and most on which layers slide, aren't tried.", "Relaxed with its symmetry held, the reference has space group Fm-3m, and came out 58.4 meV per atom above the crystal.", "With its own axes and origin, it has a = 5.655 Å, with Cd at 4a (0, 0, 0) and Se at 4b (0.5, 0.5, 0.5).", "Another reference, in space group C2/c, lies 294 meV per atom above the crystal. It gives no polarisation, since it has no gap, or one under 0.15 eV, in r²SCAN+rVV10 (whose gaps are usually too narrow).", "The search found only far references, which take a large shear, or a shift of over 1.2 Å for some atom or 0.56 Å as a root mean square. A real crystal may well not switch by so long a route.", "The remaining notes are on the crystal's structure and ground state.", "At its size, the gap in r²SCAN+rVV10 is typically 20 to 40% too narrow, by our tests, and can be under half the real one."]}, "run_times": {"this_property": ["The learned potential PET-OMat, screening of polarisation-switching paths (8 atoms, 2 paths): 15 s on 4 vCPUs (AMD EPYC).", "r²SCAN+rVV10 relaxation, 2 runs (8 atoms, 48 k-points): 26 s (10 steps) and 48 s (13 steps) on 4 vCPUs (Intel Xeon).", "r²SCAN+rVV10 relaxation, 2 runs (8 atoms): 13 s (200 k-points, 4 steps) and 17 s (216 k-points, 5 steps) on 16 vCPUs (Intel Xeon).", "r²SCAN+rVV10 single point, 2 runs: 22 s (2 atoms, 17×17×17 k-mesh) and 26 s (8 atoms, 486 k-points) on 4 vCPUs (Intel Xeon).", "r²SCAN+rVV10 single point (8 atoms, 480 k-points): 9 s on 16 vCPUs (AMD EPYC).", "r²SCAN+rVV10 single point with band energies, 3 runs (2 atoms, 10×10×10 k-mesh): from 10 s (bands at 41 k-points) to 16 s (bands at 1,336 k-points) on 4 vCPUs (Intel Xeon), summing to 41 s.", "Together these used 22 vCPU-minutes."]}}